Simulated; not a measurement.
{"formula": "Ca2InBiN", "space_group": "P4/mmm", "property": "plasma frequency and Fermi velocity", "method": {"name": "r²SCAN", "program": "The DFT code and BoltzTraP2 26.3.1", "known_error": "In our tests on 28 metals, its plasma frequencies missed the measured ones by 13% in the median and were mostly too high, most of all in the magnets Fe and FeSn, at 1.7 and 2.6 times the measured."}, "notes": ["BoltzTraP2 interpolated the bands from 420 irreducible k-points. The sums over the Fermi surface are at 300 K, without spin–orbit coupling. The plasma frequency is Drude's, unscreened. All electrons are taken to have one mean free path λ, which isn't calculated. Correlations that make electrons heavier are left out."], "values": {"plasma_frequency_eV": 3.62, "rms_fermi_velocity_1e5_m_per_s": 8.44, "resistivity_times_mean_free_path_1e-16_ohm_m2": 32.7, "lowest_plasma_frequency_eV": 2.93, "highest_plasma_frequency_eV": 4.7, "resistivity_times_mean_free_path_along_best_axis_1e-16_ohm_m2": 20.9, "resistivity_times_mean_free_path_along_worst_axis_1e-16_ohm_m2": 45.6}, "structure": {"cell": {"a": 4.934, "c": 4.683}, "sites": [["Ca", "2e", 0, 0.5, 0.5], ["In", "1a", 0, 0, 0], ["Bi", "1c", 0.5, 0.5, 0], ["N", "1b", 0, 0, 0.5]], "relaxed_in": "r²SCAN", "starting_structure": "a calculated one from the Alexandria database"}, "ground_state": {"method": "r²SCAN", "program": "dft", "energy_above_hull_meV_per_atom": 90, "magnetic_order": "none"}, "notes_on_the_results": {"notes": ["The plasma frequency is 2.93 eV in the ab plane and 4.70 along c, with a root mean square of 3.62. On their own k-mesh, these sums have 0.16 states per eV and atom at the Fermi level.", "The resistivity times λ is 45.6 × 10⁻¹⁶ Ω m² in the ab plane and 20.9 along c, with a harmonic mean of 32.7."]}, "run_times": {"this_property": ["r²SCAN single point with band energies, 4 runs (5 atoms, 384 k-points): from 11 s (bands at 75 k-points) to 17 s (bands at 320 k-points) on 4 vCPUs (AMD EPYC), summing to 53 s.", "r²SCAN single point with band energies (5 atoms, 384 k-points, bands at 420 k-points): 8 s on 16 vCPUs (AMD EPYC).", "BoltzTraP2, band interpolation and Boltzmann transport, 3 runs (5 atoms, 2 bands): from 5 s (75 irreducible k-points) to 5 s (420 irreducible k-points) on 4 vCPUs (Intel Xeon), summing to 15 s.", "Together these used 6.7 vCPU-minutes."]}}